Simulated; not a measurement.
{"formula": "SnSe2", "space_group": "P-3m1", "property": "a structure, formation energy and energy above competing phases from up to four learned potentials", "method": {"name": "a look by learned potentials, starting from the crystal as relaxed in r²SCAN+rVV10", "program": "UPET 0.3.1; MACE 0.3.16; ASE 3.30", "run_in": "the learned potential PET-MAD", "as_run": ["Learned potentials relaxed the crystal again, with its symmetry kept, so the structure and all values here come from their relaxations and not from DFT's. They give no moments and no gap. This is PET-MAD's structure."], "in_general": "Up to four learned potentials, and not DFT, relax the crystal, its elements and its likeliest competing phases: PET-MAD 1.6 and PET-OMATPES, which learned r²SCAN, and PET-OMat and MACE-MPA-0, which learned PBE. The first that suits it gives the values. None has dispersion or tells magnetic orders apart. For nine in ten dense, nonmagnetic crystals, volume was within 1% of r²SCAN's, and energy above competing phases within 25 meV per atom. ASE relaxes each structure, and our own scripts compare their energies. A gas is taken as a solid, with a fixed correction to r²SCAN's gas in the potentials that learned that functional.", "caveats": ["This crystal's bonds form no network in three dimensions. If its parts are held together only weakly, the volume can be far off, since the energy then changes little with the gaps between them and no potential has dispersion."]}, "notes": ["potential | learned from | space group | volume (Å³ per atom) | formation energy (eV per atom) | height above the lowest mixture (meV per atom) | height above the formula's lowest other listed structure (meV per atom)", "This crystal's bonds form no network in three dimensions. If its parts are held together only weakly, the volume can be far off, since the energy then changes little with the gaps between them and no potential has dispersion.", "Fixed settings of the potentials' relaxations of a crystal and its competing phases, unless a run says otherwise: BFGS moves the atoms and the cell together, in steps of up to 0.15 Å, until the forces are under 0.003 eV/Å or ten energies in a row lie within 0.04 meV per atom. It stops after 300 steps, or fewer in a cell of over 20 atoms, and has then settled only if its energy moved by under 2 meV per atom in the last fifth of those steps."], "values": {"volume_in_a_learned_potential_at_its_own_relaxed_structure_in_Å³_per_atom": 27.05, "formation_energy_in_a_learned_potential_at_its_own_relaxed_structures_in_eV_per_atom": -0.413, "energy_above_competing_phases_in_a_learned_potential_at_its_own_relaxed_structures_in_meV_per_atom": -61}, "structure": {"cell": {"a": 3.825, "c": 6.232}, "sites": [["Sn", "1a", 0, 0, 0], ["Se", "2d", "1/3", "2/3", 0.2529]], "relaxed_in": "r²SCAN+rVV10", "starting_structure": "a measured one from the Crystallography Open Database"}, "notes_on_the_results": {"notes": ["Learned potentials relaxed the crystal again, with its symmetry kept, so the structure and all values here come from their relaxations and not from DFT's. They give no moments and no gap. This is PET-MAD's structure.", "Relaxed SnSe₂: space group P-3m1, 3 atoms in the primitive cell, 27.05 Å³ per atom, 5.66 g/cm³", "{\"group\": \"P-3m1\", \"cell\": {\"a\": 3.847, \"c\": 6.332}, \"sites\": [[\"Sn\", \"1a\", 0, 0, 0], [\"Se\", \"2d\", \"1/3\", \"2/3\", 0.2482]]}", "Neighbours: Sn has 6 Se at 2.72 Å [SnSe₆ octahedron]. Se has 3 Sn at 2.72 Å. The shortest Sn–Sn distance is 3.85 Å.", "The strongest bonds, judged by their lengths, form layers, and the shortest contact between those is Se–Se at 3.89 Å.", "PET-MAD | r²SCAN | P-3m1 | 27.05 | −0.413 | −61 | 3", "PET-OMATPES | r²SCAN | P-3m1 | 27.79 | −0.420 | −66 | 0", "MACE-MPA-0 | PBE | P-3m1 | 28.63 | −0.360 | −44 | 5", "Each potential's energies are on its own scale. It relaxed the elements too, and the listed phases that were likeliest to compete: 2 compounds of other formulas and 2 other structures of this formula. In PET-MAD the energy above these competing phases is −61 meV per atom, which is the height above the mixture. The crystal lies within 5 meV per atom of the lowest other listed structure in that potential, which counts as a tie.", "PET-OMat gave no structure, since the crystal's parts lie further apart than it can feel. Given the above, the following numbers count as no result, and can be far off. PET-OMat, which ended with a gap too wide for it to feel across, gave a volume of 29.81 Å³ per atom, a formation energy of −0.348 eV per atom, a height of −28 meV per atom above the lowest mixture and a height of 0 meV per atom above the formula's lowest other listed structure.", "In each potential, the lowest mixture is 83% Sn₂Se₃ (structure by analogy, space group Pnma) and 17% elemental Se (space group P3_121), by atoms. In PET-MAD and MACE-MPA-0, the formula's lowest other listed structure is SnSe₂ (structure by analogy, space group Fd-3m). In PET-OMATPES and PET-OMat, it is SnSe₂ (structure by analogy, space group P6_3mc).", "Relaxing the crystal took 7 steps in PET-MAD, 11 steps in PET-OMATPES (from PET-MAD's result) and 13 steps in MACE-MPA-0."]}, "run_times": {"this_calculation": ["The learned potentials MACE-MPA-0, PET-MAD, PET-OMat and PET-OMATPES, relaxation in each, 9 runs: from 17 s (3 atoms) to 41 s (12 atoms) on 4 vCPUs, summing to 3.7 min."]}}